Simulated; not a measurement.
{"formula": "Ba2Zr7O16", "space_group": "R-3", "property": "point defect", "of": {"defect": "O vacancy", "site": ["O", "18f", 0.0132, 0.2889, 0.1374]}, "method": {"name": "HSE06 supercell at one k-point, with the atoms held where r²SCAN left them after a search in PBEsol, and corrected for its size", "program": "VASP 6.6.1, with our DFT code for the band gap and the permittivities, and pydefect 0.10.1 for the correction", "known_error": "Seven anion vacancies' levels were 0.5 eV from measured ones on average."}, "notes": ["The remaining notes are on the crystal's structure and ground state.", "The gap in r²SCAN is typically 20 to 30% too narrow, by our tests."], "caution": "Some of these results are doubtful; see the notes after them.", "values": {"host_band_gap_eV": 5.42, "stable_charges": [2, 1, 0], "further_charges_may_be_stable": true, "transition_levels": [{"charges": "+2/+1", "above_valence_band_eV": 3.78, "below_conduction_band_eV": 1.64}, {"charges": "+1/0", "above_valence_band_eV": 3.99, "below_conduction_band_eV": 1.44}]}, "structure": {"cell": {"a": 6.479, "c": 27.197}, "sites": [["Ba", "6c", 0, 0, 0.3337], ["Zr", "3a", 0, 0, 0], ["Zr", "18f", 0.0021, 0.3689, 0.8837], ["O", "6c", 0, 0, 0.2342], ["O", "6c", 0, 0, 0.4315], ["O", "18f", 0.0054, 0.2693, 0.9551], ["O", "18f", 0.0132, 0.2889, 0.1374]], "relaxed_in": "r²SCAN", "starting_structure": "a calculated one from the Materials Project"}, "ground_state": {"method": "r²SCAN", "program": "our DFT code", "energy_above_hull_meV_per_atom": 34, "magnetic_order": "none"}, "notes_on_the_results": {"notes": ["Charges from +2 to 0 were calculated, in a supercell of 75 atoms whose images lie 9.8 Å apart. There, at one mean-value k-point, away from Γ, VASP relaxed eight defect structures with PBEsol, and then, with r²SCAN, the best at each charge that the defect held. A relaxation stops, often at its first step in the second functional, once it is predicted to gain under 4 meV more in the first or 8 meV in the second, and that gain is counted. One that runs out of steps may have up to 50 meV left. The size correction (after Kumagai and Oba) uses a static permittivity of 21 to 24 by axis. Of three sites it is on the one that is lowest at a charge of +2, by 0.25 and 0.44 eV in PBEsol. Its other charges were started only there, and on another site its levels may differ. Of the four sites that O has, only three were calculated.", "VASP then ran HSE06 on three of the defect's structures and on the perfect cell, with the atoms held. Those are the states that were stable in r²SCAN or might become so, and the hybrid hasn't tested any other charge. The valence-band top is the perfect cell's highest level, moved by r²SCAN's step from its k-point to the true top, and the gap of 5.4 eV is HSE06's by our DFT code.", "As the Fermi level rises through the gap, the defect's charge goes from +2 to +1, then 0. (+2/+1) lies 3.78 eV above the valence-band top and 1.64 eV below the conduction-band bottom. (+1/0) lies 3.99 eV above the valence-band top and 1.44 eV below the conduction-band bottom. No negative state was found to be stable in the gap.", "Counting from the valence-band top, the study from r²SCAN's energies, in the same gap, has (+2/+1) at 3.69 eV; (+1/0) at 3.97 eV.", "At a charge of +2, its 4 nearest Zr (at first 2.17 to 2.34 Å away) move about 0.2 Å outwards, and its 3 nearest O (at first 2.52 to 2.62 Å away) move by 0.2 to 0.5 Å inwards. At a charge of +1, with one unpaired electron and 71% of the atoms' spin on four Zr, its 4 nearest Zr (at first 2.17 to 2.34 Å away) move about 0.1 Å outwards, and its 3 nearest O (at first 2.52 to 2.62 Å away) move about 0.15 Å inwards. At a charge of 0, its 4 nearest Zr (at first 2.17 to 2.34 Å away) move by under 0.05 Å on average, and its 3 nearest O (at first 2.52 to 2.62 Å away) move about 0.05 Å inwards.", "No run was made at a negative charge, since the search stops where PBEsol shows no level of the defect's own for more electrons, so such a state isn't ruled out.", "The charge +1 is stable by only 0.11 eV, which is within this method's error, so it may not be stable at all. HSE06 often makes so wide a gap too narrow, by a few tenths of an eV or, in the widest, by over 2 eV, so levels may lie further from one edge or both than is given, and one just inside the true gap may be missed."]}, "run_times": {"this_property": ["Our DFT code, r²SCAN single point (25 atoms, 32 k-points): 13 s on 4 vCPUs (Intel Xeon Platinum 8259CL).", "Our DFT code, HSE06 single point with band energies (25 atoms, 25 k-points, bands at 4 k-points): 82 s on 16 vCPUs (AMD EPYC).", "Our DFT code, r²SCAN single point with band energies (25 atoms, 81 k-points, bands at 4 k-points): 16 s on 4 vCPUs (AMD EPYC).", "Our DFT code, r²SCAN DFPT Γ-point phonons, permittivity and Born charges with their ground state (25 atoms, 32 k-points, further k-points of its own for the field's response): 55 s on 16 vCPUs (Intel Xeon).", "pydefect, finite-size charge corrections, 10 runs: 2 to 3 s each on 4 vCPUs (AMD EPYC), summing to 26 s.", "Its runs, timed or not, include those on the perfect crystal, and the semilocal search for the defect's structures."]}}